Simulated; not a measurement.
{"formula": "Li4GeRuO6", "space_group": "C2", "property": "relaxed structure and formation energy", "method": {"name": "r²SCAN", "program": "dft", "known_error": "On oxides and halides in our tests, it missed measured formation enthalpies by 0.07 eV per atom and volumes by 1% on average. Its competing phases and elements may have used any of our builds. Put on one zero, their energies agreed within 0.13 meV per atom in nine of ten, but about one magnetic run in fifty ended in another state."}, "notes": ["A learned potential took the relaxation's first steps, and DFT finished it. No distortion of lower symmetry was looked for, except any that an order of spins or orbitals brings, so the crystal may be unstable against one.", "The hull is built from a list of measured and predicted phases of these elements, in the same method. Most of those were relaxed by a learned potential and then loosely by DFT, which in a few left the potential's cell as it was.", "In our tests the cohesive energies of 22 transition metals missed by 0.4 eV per atom on average, and a compound carries its elements' errors in proportion.", "A label such as Li1 counts that element's sites, in the structure's order.", "Our list of phases has no other structure of this formula, so none was compared.", "The calculation leaves out spin–orbit coupling, which is strong on Ru, and can change or remove the moments, and with them the order and any gap.", "r²SCAN can choose the wrong magnetic order, or give one to a crystal that really has none."], "caution": "Some of these results are doubtful; see the notes after them.", "structure": {"cell": {"a": 5.071, "b": 8.764, "c": 5.059, "beta": 109.91}, "sites": [["Li", "2a", 0, 0, 0], ["Li", "2a", 0, 0.3255, 0], ["Li", "2a", 0, 0.6625, 0], ["Li", "2b", 0, 0.1628, 0.5], ["Ge", "2b", 0, 0.4955, 0.5], ["Ru", "2b", 0, 0.8297, 0.5], ["O", "4c", 0.2191, 0.6553, 0.7291], ["O", "4c", 0.2344, 0.4876, 0.276], ["O", "4c", 0.2447, 0.3447, 0.727]], "relaxed_in": "r²SCAN", "before_relaxation": {"source": "a calculated one from the Open Quantum Materials Database", "space_group": "C2", "cell": {"a": 5.076, "b": 8.774, "c": 5.036, "beta": 109.91}, "sites": [["Li", "2a", 0, 0, 0], ["Li", "2a", 0, 0.3215, 0], ["Li", "2a", 0, 0.6616, 0], ["Li", "2b", 0, 0.1612, 0.5], ["Ge", "2b", 0, 0.4939, 0.5], ["Ru", "2b", 0, 0.8282, 0.5], ["O", "4c", 0.2255, 0.6548, 0.7322], ["O", "4c", 0.2372, 0.4883, 0.2722], ["O", "4c", 0.2442, 0.3402, 0.7303]]}}, "values": {"formation_energy_eV_per_atom": -1.914, "energy_above_hull_meV_per_atom": 12, "cohesive_energy_eV_per_atom": 4.71, "band_gap_eV": 0.21, "gap_is_direct": false, "least_direct_gap_eV": 0.27, "density_g_per_cm3": 4.67, "volume_Å3_per_atom": 8.81, "magnetic_order": "ferromagnetic", "kind_of_order_is_decided_in_this_method": false, "net_moment_μB_per_formula_unit": 2.0, "dimensions_of_bonding": 3, "is_polar": true, "nearest_neighbours_Å": {"Ge–O": 1.9, "Ru–O": 1.99, "Li–O": 2.04}, "neighbours": {"Li1, Li2 and Li3": "6 O at 2.04 to 2.25 Å [LiO₆ octahedron, angles 81 to 99°]", "Li4": "6 O (2 at 2.10, 2 at 2.11 and 2 at 2.12 Å) [LiO₆ octahedron, angles 81 to 96°]", "Ge": "6 O (2 at 1.90 and 4 at 1.91 Å) [GeO₆ octahedron, angles 86 to 92°]", "Ru": "6 O (2 at 1.99 and 4 at 2.01 Å) [RuO₆ octahedron, angles 81 to 94°]", "O1, O2 and O3": "1 Ge at 1.90 to 1.91 Å, 1 Ru at 1.99 to 2.01 Å and 4 Li at 2.04 to 2.25 Å"}, "shortest_distances_of_other_pairs_Å": {"Li–Li": 2.85, "Li–Ge": 2.91, "Li–Ru": 2.91, "Ge–Ru": 2.92}, "lowest_mixture_of_other_formulas": [{"formula": "Li2RuO3", "space_group": "C2/m", "share_of_atoms": 0.5, "formation_energy_eV_per_atom": -1.718, "structure_is_from": "OQMD"}, {"formula": "Li2GeO3", "space_group": "C2/c", "share_of_atoms": 0.5, "formation_energy_eV_per_atom": -2.133, "structure_is_by_analogy": true}], "energy_above_that_mixture_meV_per_atom": 12}, "notes_on_the_results": {"notes": ["Another state ties with parallel spins, which are shown by convention.", "Through their 6 O, Li1 to Li3 each share edges with 8 Li, 2 Ge and 2 Ru, and corners with 2 Li (Li–O–Li 170 to 171°), 2 Ge and 2 Ru. Through its 6 O, Li4 shares edges with 6 Li, 3 Ge and 3 Ru, and corners with 6 Li (Li–O–Li 170 to 171°). Through its 6 O, Ge shares edges with 9 Li and 3 Ru, and corners with 6 Li. Through its 6 O, Ru shares edges with 9 Li and 3 Ge, and corners with 6 Li.", "The formation energy is relative to bcc Li, diamond Ge, hcp Ru and O₂ molecules.", "The Li₂GeO₃ in the mixture lies 5 meV per atom below a measured form, which is in space group Cmc2_1 (COD 8103600).", "The magnetic order is undecided, since the lowest states are too close to rank with confidence.", "The gap depends on the order: in r²SCAN and on the same k-points, another state, with opposed spins and no net moment, has a gap that is 0.10 eV wider.", "The band gap is indirect, from a point near k = (0.6, 0, 0.09) to a point near k = (0.67, 0, −0.44). Both edges of the gap belong to the minority spin. The least direct gap within one spin lies at a point near k = (0.69, 0, −0.52). Here k is in the reciprocal axes of the conventional cell.", "Without a U, the gap in r²SCAN of a compound with moments on an open d shell can be several times too narrow."]}, "run_times": {"relaxation_and_ground_state": ["The learned potential PET-MAD, first guess at the structure, which DFT may not use (12 atoms): 12 s on 4 vCPUs (Intel Xeon).", "r²SCAN single point, 5 runs (12 atoms): from 12 s (192 k-points, spin-polarised, light settings) to 30 s (100 k-points, spin-polarised) on 4 vCPUs, summing to 89 s.", "r²SCAN single point, 11 runs (spin-polarised): from 10 s (12 atoms, 240 k-points, light settings) to 48 s (48 atoms, 60 k-points, light settings) on 16 vCPUs (Intel Xeon), summing to 4.3 min.", "r²SCAN relaxation (12 atoms, 192 k-points, spin-polarised, 6 steps): 24 s on 16 vCPUs (Intel Xeon).", "r²SCAN single point with band energies, 3 runs (12 atoms, 450 k-points, spin-polarised): from 19 s (bands at 22 k-points) to 34 s (bands at 309 k-points) on 16 vCPUs (Intel Xeon), summing to 78 s.", "Together these used 1.7 vCPU-hours."]}}